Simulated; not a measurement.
{"formula": "DyZnAl", "space_group": "P6_3/mmc", "property": "orbital make-up of the electronic states", "method": {"name": "r²SCAN, with Löwdin's projections of the states", "program": "our DFT code", "known_error": "In our tests on 61 crystals, our DFT code and VASP agreed within 0.05 eV on a centre and 1 point on a share nine times in ten, but another choice of orbitals often changes a share by 10 to 60% of itself, and typically moves a centre by 0.1 eV, or by 0.3 for an early metal's d and 0.7 for a metal's p."}, "notes": ["Our DFT code projects the states on free atoms' orbitals, made orthogonal by Löwdin's method, and our own script averages over energy, so counts and shares are approximate.", "A shell's centre is the mean energy of the middle 80% of its filled states, over all its element's atoms, and its marks are the means around their 10% and 90% points. Its count includes its share of the bonds, so a formally empty shell has one too.", "In our tests against measurement (in arXiv:1505.05245 and arXiv:2007.11150), r²SCAN put the d states of Zn and Cd 1.6 to 3.2 eV too high.", "Energies are from the Fermi level, and states are counted down to −17 eV. A shell may have gaps between its marks, so its centre is a mean and needn't be a level. Weight in a distant band can pull a mark far out, and the centre too.", "Densities of states are of both spins, and are converged to about 5%, except beside narrow peaks and in dips. Those at the Fermi level are averaged over about 0.1 eV, so beside a steep edge they take in its tail.", "The rest of the states lies in shells that aren't named, such as most elements' outer s, or in no orbital, as between the atoms. Most metals' empty p shells aren't projected on, so their neighbours' counts and shares take in part of that weight.", "The d shell of Dy is wide enough to take in part of the neighbours' states, so its weight in the filled states and at the Fermi level can be too high.", "The remaining notes are on the crystal's structure and ground state.", "A real form can lie above another if it is made at high pressure or temperature. DFT can also misrank two forms, as r²SCAN puts rutile above anatase, and hcp Co above bcc.", "Dy is calculated as trivalent, with its 4f electrons held in the core, so their moment and levels are left out. Its PAW file is pslibrary's, regenerated with an added f projector that was set by agreement with VASP."], "caution": "The crystal's structure or ground state is in some doubt; see the notes after the results.", "structure": {"cell": {"a": 4.432, "c": 7.213}, "sites": [["Dy", "2a", 0, 0, 0], ["Zn", "2c", "1/3", "2/3", 0.25], ["Al", "2d", "1/3", "2/3", 0.75]], "relaxed_in": "r²SCAN", "starting_structure": "a calculated one from the Materials Project"}, "values": {"filled_shells": {"Dy 5d": {"electrons_per_atom": 2.4, "centre_eV": -1.95, "lower_mark_eV": -5.6, "upper_mark_eV": -0.2}, "Zn 3d": {"electrons_per_atom": 9.9, "centre_eV": -7.31, "lower_mark_eV": -7.5, "upper_mark_eV": -7.2}, "Al 3p": {"electrons_per_atom": 2.8, "centre_eV": -2.05, "lower_mark_eV": -5.6, "upper_mark_eV": -0.5}}, "states_at_the_fermi_level_per_eV_per_atom": 0.61, "mean_states_per_eV_per_atom_in_ranges_from_the_fermi_level": {"−1.5 to 0 eV": 0.63, "−0.3 to 0 eV": 0.67, "0 to 0.3 eV": 0.45, "0 to 1.5 eV": 0.37}, "shares_at_the_fermi_level_percent": {"Dy 5d": 67, "Al 3p": 23, "Zn 3d": 1, "the rest": 9}, "states_at_the_fermi_level_per_eV_per_atom_of_its_element": {"Dy 5d": 1.23, "Zn 3d": 0.026, "Al 3p": 0.42}}, "ground_state": {"method": "r²SCAN", "program": "our DFT code", "energy_above_hull_meV_per_atom": 13, "magnetic_order_without_4f_moments": "none"}, "notes_on_the_results": {"notes": ["Within 1.5 eV of the Fermi level the density of states, per eV and atom and averaged over about 0.1 eV, is highest (0.81) at −0.90 eV. It stays above half of that from −2.03 to +0.47 eV, which reaches beyond those 1.5 eV. Within 1.5 eV of the Fermi level it is lowest (0.27) at +1.35 eV.", "The remaining notes are on the crystal's structure and ground state.", "Another structure of this formula, one built by analogy with a form of SmZnAl, in space group C2/m, lies 6 meV per atom below the crystal."]}, "run_times": {"this_property": ["Our DFT code, r²SCAN single point with density of states (6 atoms, 405 k-points, 2,601-point k-mesh for the density of states): 17 s on 4 vCPUs (AMD EPYC)."]}}